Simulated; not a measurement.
{"formula": "Pd3Ag2S", "space_group": "P4_132", "property": "core-level shift in X-ray photoemission", "of": {"line": "Ag 3d", "reference": "silver, in space group 225"}, "method": {"name": "r²SCAN without spin–orbit coupling, with a core electron lifted to the Fermi level on one atom in a supercell of 48 atoms, and the valence electrons relaxed (ΔSCF). Our own script subtracts the reference crystal's result", "program": "VASP 6.6.1", "known_error": "In our tests on 43 lines of metals it missed the measured shifts by 0.3 eV on average, and Pd's and Pt's in intermetallics were about 0.6 too high."}, "notes": ["A positive shift is a higher binding energy than the reference's. The initial-state part is from the level's depth in the ground state, and the screening part is positive where the hole is screened less well than in the reference. Satellites, vibrations and surfaces are left out.", "The level's depth is from the crystal's own cell, and the screening part from two runs of the supercell with the same settings, with the hole and without. There the hole's atom is a species of its own, and the others may have softer PAW files.", "The reference was calculated at its measured structure."], "structure": {"cell": {"a": 7.284}, "sites": [["Pd", "12d", 0.125, 0.1946, 0.4446], ["Ag", "8c", 0.0586, 0.0586, 0.0586], ["S", "4a", 0.375, 0.375, 0.375]], "relaxed_in": "r²SCAN", "starting_structure": "a calculated one from the Materials Cloud three-dimensional crystals database, as copied in the data set Massive Atomic Diversity"}, "values": {"binding_energy_from_the_fermi_level_eV": 368.12, "binding_energy_shift_eV": -0.18, "initial_state_part_eV": -0.46, "screening_part_eV": 0.28, "counted_from": "the Fermi level", "reference_counted_from": "the Fermi level"}, "ground_state": {"method": "r²SCAN", "program": "our DFT code", "energy_above_hull_meV_per_atom": 0, "magnetic_order": "none"}, "run_times": {"this_property": ["VASP, r²SCAN ground state with its core levels, 2 runs: 19 s (1 atom, 23×23×23 k-mesh) and 6.1 min (24 atoms, 256 k-points) on 16 vCPUs (AMD EPYC).", "VASP, r²SCAN ΔSCF core-level binding energy from a ground state and a core-hole run, 2 runs: 3.0 min (27 atoms, 4×4×4 k-mesh) and 7.3 min (48 atoms, 3×3×3 k-mesh) on 16 vCPUs (AMD EPYC).", "Together these used 4.4 vCPU-hours.", "Its runs, timed or not, include those on its reference."]}}